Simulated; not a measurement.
{"formula": "WCr2Pt8", "space_group": "Immm", "property": "plasma frequency and Fermi velocity", "method": {"name": "r²SCAN", "program": "The DFT code and BoltzTraP2 26.3.1", "known_error": "In our tests on 28 metals, its plasma frequencies missed the measured ones by 13% in the median and were mostly too high, most of all in the magnets Fe and FeSn, at 1.7 and 2.6 times the measured."}, "notes": ["BoltzTraP2 interpolated the bands from 13702 irreducible k-points. The sums over the Fermi surface are at 300 K, without spin–orbit coupling. The plasma frequency is Drude's, unscreened. All electrons are taken to have one mean free path λ, which isn't calculated. Correlations that make electrons heavier are left out.", "These are the figures of the magnetic order that is given, and can change much with that order.", "The remaining notes are on the crystal's structure and ground state.", "r²SCAN puts the magnetic metals Cr, Fe and Co too low in energy beside many of their compounds, so one that has been made can seem unstable, most of all where that element is among its competing phases.", "r²SCAN can give a metal moments that are too large, or that the real one lacks, and can choose the wrong order."], "structure": {"cell": {"a": 3.864, "b": 7.713, "c": 11.591}, "sites": [["W", "2a", 0, 0, 0], ["Cr", "4i", 0, 0, 0.34], ["Pt", "4h", 0, 0.2403, 0.5], ["Pt", "4j", 0.5, 0, 0.1637], ["Pt", "8l", 0, 0.2554, 0.1641]], "relaxed_in": "r²SCAN", "starting_structure": "a calculated one from the Alexandria database"}, "values": {"plasma_frequency_eV": 2.91, "rms_fermi_velocity_1e5_m_per_s": 3.03, "resistivity_times_mean_free_path_1e-16_ohm_m2": 20.3, "lowest_plasma_frequency_eV": 2.53, "highest_plasma_frequency_eV": 3.2, "resistivity_times_mean_free_path_along_best_axis_1e-16_ohm_m2": 17.2, "resistivity_times_mean_free_path_along_worst_axis_1e-16_ohm_m2": 27.7}, "ground_state": {"method": "r²SCAN", "program": "dft", "energy_above_hull_meV_per_atom": 74, "magnetic_order": "antiferromagnetic"}, "notes_on_the_results": {"notes": ["The plasma frequency is 3.20 eV along a, 2.96 along b and 2.53 along c, with a root mean square of 2.91. On their own k-mesh, these sums have 0.55 states per eV and atom at the Fermi level.", "The resistivity times λ is 17.2 × 10⁻¹⁶ Ω m² along a, 18.5 along b and 27.7 along c, with a harmonic mean of 20.3."]}, "run_times": {"this_property": ["r²SCAN single point with band energies, 92 runs (22 atoms, 270 k-points, spin-polarised): from 62 s (bands at 160 k-points) to 6.2 min (bands at 278 k-points) on 16 vCPUs, summing to 4.9 h.", "BoltzTraP2, band interpolation and Boltzmann transport, 5 runs (22 atoms): from 5 s (22 bands, 50 irreducible k-points) to 25 s (28 bands, 1,836 irreducible k-points) on 4 vCPUs (Intel Xeon), summing to 53 s.", "BoltzTraP2, band interpolation and Boltzmann transport, 2 runs (22 atoms, 28 bands): 81 s (5,004 irreducible k-points) and 14 min (13,702 irreducible k-points) on 32 vCPUs.", "Together these used 87 vCPU-hours."]}}